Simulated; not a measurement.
{"formula": "FrAsSe3", "space_group": "P2_1", "property": "refractive index and optical absorption", "method": {"name": "r²SCAN+rVV10 by independent particles, moved to HSE06's gap, without excitons, local fields, phonons or spin–orbit coupling", "program": "dft", "known_error": "In our tests on 54 crystals with direct gaps over 1.2 eV, it missed the refractive index measured below the gap by 3% on average, while Abbe numbers were about a quarter too high, and absorption near the edge was often only half the measured."}, "notes": ["The onsets share the error of HSE06's gap. In our tests on 150 semiconductors to which it gave 1 to 4 eV, HSE06 missed the measured gap by 0.3 eV on average, and was up to about 1 eV too narrow in ionic ones.", "Coordinates of k are in the reciprocal axes of the conventional cell.", "The remaining notes are on the crystal's structure and ground state.", "Nearly all the compounds of Fr from which the hull is built are copies of like elements' compounds, so a missing competing phase is likelier than usual.", "The gap in r²SCAN+rVV10 is typically 20 to 30% too narrow, by our tests."], "caution": "Some of these results are doubtful; see the notes after them.", "structure": {"cell": {"a": 5.024, "b": 7.959, "c": 8.714, "beta": 99.73}, "sites": [["Fr", "2a", 0.0622, 0, 0.1864], ["As", "2a", 0.2809, 0.0511, 0.7544], ["Se", "2a", 0.0897, 0.405, 0.4165], ["Se", "2a", 0.4163, 0.6149, 0.4406], ["Se", "2a", 0.4852, 0.8349, 0.8991]], "relaxed_in": "r²SCAN+rVV10", "starting_structure": "a guess, made by putting other elements into another crystal's structure, with its cell estimated from like compounds, by learned potentials and a fit to DFT's volumes"}, "values": {"refractive_index_at_long_wavelengths": 2.47, "electronic_permittivity": 6.08, "refractive_index_at_589_nm": 2.93, "refractive_index_at_589_nm_by_polarisation": {"along b": 2.61, "at 22° from c": 2.83, "at 32° from a": 3.3}, "birefringence_at_long_wavelengths": 0.325, "birefringence_at_589_nm": 0.686, "abbe_number": null, "onset_of_direct_absorption_at_1_per_μm_eV": 2.16, "onset_above_band_gap_eV": 0.01, "onset_of_direct_absorption_at_10_per_μm_eV": 2.42, "direct_absorption_at_589_nm_per_μm": 0, "efficiency_of_an_ideal_solar_cell_0.5_μm_thick_by_direct_absorption_percent": 19.0}, "ground_state": {"method": "r²SCAN+rVV10", "program": "dft", "energy_above_hull_meV_per_atom": 0, "magnetic_order": "none"}, "notes_on_the_results": {"notes": ["Every transition is moved up by 0.50 eV, which makes the least direct gap 2.15 eV, as in HSE06. That is also its band gap.", "The transition across r²SCAN+rVV10's least direct gap, at a point near k = (0.34, 0, −0.59), is weak: its Kane energy 2|p|²/m is 0.72 eV, as a mean over polarisations. The first transition at that point whose mean Kane energy is 1 eV or more lies 0.80 eV higher.", "Some polarisation reaches 1 per μm at 2.15 eV, and at 2.37 eV all of them do, a spread of 0.22 eV. The first polarisation lies at 28° from c and the last at 26° from a, 82° apart.", "Up to 9 eV, the mean ε₂, smoothed by 0.1 eV, has peaks of 5.2 at 3.0 eV, 5.4 at 3.7 eV, 4.9 at 4.7 eV and 7.3 at 7.2 eV.", "The mean index rises by 0.4228 from 656 to 486 nm, for an Abbe number of 4.6, which doesn't count, since the crystal absorbs at or near those wavelengths.", "Sunlight (AM1.5G) offers 11.5 mA/cm² above the band gap of 2.15 eV, of which a film 500 nm thick on a mirror, with no reflection at its front, absorbs 11.2. With only the radiative loss of a perfect absorber with that gap, a film's efficiency would be 19.0%.", "Spin–orbit coupling, which is left out, narrows the least direct gap by 0.09 eV, and may move the onsets by as much. The absorption at 589 nm could then be much stronger."]}, "run_times": {"this_property": ["HSE06 single point with band energies (10 atoms, 36 k-points, bands at 9 k-points): 37 s on 32 vCPUs (Intel Xeon).", "r²SCAN+rVV10 single point with independent-particle optics, 2 runs (10 atoms, 54 k-points): 1.8 min (1 k-point for the optics, 21 empty bands) and 28 min (59 empty bands, k·p interpolation between the k-points) on 4 vCPUs (Intel Xeon).", "Together these used 2.3 vCPU-hours."]}}